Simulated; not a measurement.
{"formula": "MnTiO3", "space_group": "Pnma", "property": "Bader charges", "method": {"name": "r²SCAN+U (U = 1.7 eV on Mn and 1.4 eV on Ti), with Bader's analysis of the density", "program": "our DFT code", "known_error": "In our tests on over 100 crystals, our DFT code's and VASP's mean charges of an element differed by 0.01 e in the median, and by about 0.3 e at most, in perchlorates, where our DFT code's match a calculation with all the electrons."}, "notes": ["A Bader charge is not an oxidation state: in a salt it's usually smaller, and in an alloy it also counts how the atoms share the space.", "Our own script averages the atoms' charges, and gives any maximum of the density on a bond between two like atoms of a non-metal or metalloid to those atoms.", "The remaining notes are on the crystal's structure and ground state.", "A real form can lie above another if it is made at high pressure or temperature. DFT can also misrank two forms, as r²SCAN puts rutile above anatase, and hcp Co above bcc.", "In our tests on oxides of divalent Mn or Ni, the gap in r²SCAN with a U was mostly too narrow, by up to 1.8 eV.", "r²SCAN+U can choose the wrong magnetic order, or give one to a crystal that really has none."], "caution": "The crystal's structure or ground state is in some doubt; see the notes after the results.", "structure": {"cell": {"a": 5.35, "b": 7.494, "c": 5.158}, "sites": [["Mn", "4c", 0.0527, 0.25, 0.4874], ["Ti", "4a", 0, 0, 0], ["O", "4c", 0.4545, 0.25, 0.6146], ["O", "8d", 0.1946, 0.5602, 0.6904]], "relaxed_in": "r²SCAN+U (U = 1.7 eV on Mn and 1.4 eV on Ti)", "starting_structure": "a calculated one from the Materials Project"}, "values": {"mean_charges_e": {"Mn": 1.55, "Ti": 2.39, "O": -1.31}, "mean_basin_volumes_Å3": {"Mn": 9.8, "Ti": 6.7, "O": 11.8}}, "ground_state": {"method": "r²SCAN+U", "program": "our DFT code", "energy_above_hull_meV_per_atom": 51, "magnetic_order": "antiferromagnetic"}, "notes_on_the_results": {"notes": ["The remaining notes are on the crystal's structure and ground state.", "The crystal lies 51 meV per atom above another structure of this formula, a measured one (COD 9007384) in space group R-3."]}, "run_times": {"this_property": ["Our DFT code, r²SCAN+U single point with Bader charges (20 atoms, 200 k-points, spin-polarised): 29 s on 16 vCPUs (AMD EPYC)."]}}